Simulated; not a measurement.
{"material": "amorphous SiO₂/largely crystalline HfO₂ with an oxide layer of 50% Rb and 50% Ta", "family": "dipole layers between amorphous silica and largely crystalline hafnia", "design": {"dopant": "Rb", "codopant": "Ta", "share": 50}, "added_cations_1e14_per_cm2": {"Rb": 3.63, "Ta": 3.63}, "method": "Learned potentials made this structure. NEP89 quenched the two films, and PET-MAD relaxed them, and then, with every mass set to 25 u, melted the middle of the stack at 5000 K, held it at 3200 K for 4.5 ps, cooled it to 1400 K in 9 ps and then to 100 K, and relaxed it. r²SCAN at 500 eV (PAW, Γ point, dipole correction) then relaxed it for up to 12 steps, towards 0.12 eV/Å. Atoms tagged 0 stayed where the potentials put them, and those tagged 2 moved as one body. The undoped stacks' and crystalline oxides' values were calculated beforehand in the DFT code, with the same PAW files. A threshold shift is the vacuum step of a blank, which is the same stack with a layer of HfO₂, less this stack's.", "check_against_measurements": "This method missed its check: for six elements, differences between mean shifts were 0.32 V off, where 0.25 was allowed and predicting no change gives 0.44. That supports a large change's direction, and not its size. The other quantities are unchecked. No measured shift was compared for Rb.", "limits": "There is no silicon channel, gate metal or fixed charge, and the layer was put at the interface by hand. The potentials have no explicit long-range electrostatics. PET-MAD's energies favour large dipoles more than r²SCAN's do, so it probably exaggerates differences between layers. The slab's free faces can set its gap. The melt's height is fixed by an assumed volume for each oxide, which the added thickness mostly repeats.", "note": "This is one small glass. Its step scatters from glass to glass by 0.6 to 1.2 V, depending on the layer, so only the mean of many is a prediction. A state's shares are as the DFT code divides it among the atoms, and another division would give other shares.", "zero_of_the_shifts": "The blank only adds HfO₂ to HfO₂, which should shift nothing, yet its vacuum step lies 0.26 ± 0.05 V from that of the stack with no layer, for an unknown cause. So the zero of these shifts is unsure by about that much, and those from the blank were mostly more negative than the measured ones.", "threshold_shift_of_all_cells_V": {"mean": -1.18, "standard_error": 0.084, "cells": 128, "mean_from_the_stack_with_no_layer": -0.916}, "r2SCAN": {"vacuum_step_hafnia_less_silica_eV": 0.11, "slab_gap_eV": 3.953, "highest_filled_state_shares": {"O": 0.94, "Si": 0.0, "Hf": 0.03, "Ta": 0.01, "Rb": 0.01}, "lowest_empty_state_shares": {"O": 0.71, "Si": 0.27, "Hf": 0.0, "Ta": 0.0, "Rb": 0.02}, "threshold_shift_V": -1.703, "largest_force_left_eV_per_angstrom": 0.287, "dopants": {"Rb": {"effective_coordination_number": 6.49, "oxygen_bond_angstrom": 3.012, "share_of_its_oxygens_on_Si": 0.39, "share_of_its_oxygens_on_Hf": 0.35}, "Ta": {"effective_coordination_number": 4.23, "oxygen_bond_angstrom": 1.898, "share_of_its_oxygens_on_Si": 0.12, "share_of_its_oxygens_on_Hf": 0.53}}, "Si_O_Si_bridges": 47, "oxygens_on_one_Si": 2, "O_O_bonds": 0}, "structure_from_the_learned_potentials": {"cell_angstrom": [10.5, 10.5, 30.0], "elements": "O O O Si O O Si O O Si Si Si O O Si Si O Si O Si O Si Si Si O O Si O Si O O O Si Si O O Si O O Si O O Si O O O O O O O O O O Si O Si Si O O Si O O O O O O O O Si O O O O O O O Hf Hf Hf Hf Hf Hf O Hf O Hf O O O O Hf O Hf O O O Hf O O Hf O O O O O O Hf Hf O O O O Hf Hf O O O O O O O O O O Hf O O O O O Hf Hf Hf Hf O Hf O Hf O O O O O Hf O O Ta O Rb Rb O Ta O O O Rb Ta Rb O O O O O Ta", "tags": "10010000100000111011110111110010001010000100001011110011000110000111010121122221211111121222112222112211111121212121211121222121221122221212122111111111111111111111", "positions_angstrom": [[8.376, 6.613, 18.982], [1.394, 6.51, 7.68], [8.62, 4.161, 5.423], [0.476, 6.506, 11.231], [8.257, 10.079, 8.963], [5.277, 7.773, 5.895], [3.845, 8.242, 6.463], [9.301, 0.424, 6.861], [5.017, 8.366, 10.398], [4.896, 7.31, 9.173], [1.675, 0.043, 9.049], [8.517, 4.153, 8.551], [9.757, 8.275, 7.594], [2.667, 0.768, 8.012], [8.424, 9.965, 10.634], [7.051, 2.273, 11.301], [5.705, 2.346, 12.242], [6.628, 7.547, 6.749], [4.308, 5.942, 9.862], [2.73, 0.209, 12.039], [4.047, 2.254, 10.173], [7.38, 7.668, 12.621], [4.367, 3.67, 6.466], [4.596, 8.282, 11.967], [9.952, 9.946, 11.246], [9.913, 5.427, 11.839], [8.392, 4.998, 11.467], [0.643, 7.769, 12.244], [2.022, 5.938, 6.298], [6.277, 7.185, 8.316], [7.822, 8.612, 11.332], [3.202, 4.806, 6.331], [3.911, 0.792, 7.001], [8.727, 9.536, 7.512], [6.535, 2.602, 9.79], [3.847, 7.892, 8.067], [0.18, 9.308, 12.593], [3.892, 2.138, 6.043], [4.679, 3.568, 8.055], [0.535, 7.675, 8.401], [0.061, 2.708, 6.592], [8.054, 3.439, 11.882], [7.195, 4.681, 6.093], [7.486, 8.92, 6.681], [1.434, 8.998, 8.645], [0.747, 5.16, 5.581], [8.1, 7.807, 14.026], [3.81, 9.864, 6.22], [10.487, 7.089, 9.81], [7.729, 0.81, 11.271], [5.849, 8.094, 12.926], [3.181, 1.704, 12.516], [7.202, 4.192, 7.631], [10.064, 4.243, 6.243], [7.396, 6.097, 12.109], [3.436, 5.683, 11.221], [5.148, 2.332, 8.984], [7.341, 6.294, 6.032], [0.371, 0.977, 8.847], [4.192, 2.691, 11.719], [2.33, 0.104, 10.501], [2.702, 7.331, 5.708], [9.688, 4.899, 7.694], [8.979, 2.593, 8.668], [5.714, 4.137, 5.615], [1.843, 5.664, 10.991], [3.884, 4.275, 11.917], [8.248, 4.995, 9.873], [9.943, 1.676, 7.716], [3.682, 6.956, 12.201], [5.21, 1.019, 7.997], [3.931, 9.686, 12.397], [9.99, 0.847, 24.577], [2.682, 1.764, 17.333], [9.902, 4.348, 20.886], [1.241, 3.24, 22.561], [2.993, 4.657, 23.042], [1.241, 1.994, 24.149], [8.246, 7.239, 24.152], [6.486, 5.592, 19.159], [6.493, 4.658, 23.042], [8.185, 2.902, 20.532], [5.105, 9.28, 18.616], [8.369, 8.104, 20.446], [3.069, 9.635, 20.727], [1.28, 8.213, 20.324], [4.82, 1.337, 18.953], [8.252, 8.488, 22.57], [2.964, 1.854, 20.574], [1.242, 5.768, 22.762], [9.993, 9.903, 23.055], [1.244, 8.489, 22.569], [1.049, 2.71, 20.588], [9.759, 1.787, 20.768], [9.996, 8.536, 24.531], [2.992, 8.537, 24.525], [8.242, 1.992, 24.147], [2.99, 3.29, 24.517], [6.527, 1.782, 20.731], [2.988, 5.433, 19.183], [9.991, 3.288, 24.522], [4.741, 0.519, 22.758], [10.072, 9.542, 20.671], [8.068, 4.103, 18.835], [6.528, 4.372, 20.924], [10.113, 7.028, 20.706], [4.681, 8.199, 20.442], [2.864, 0.52, 19.009], [4.744, 5.772, 22.754], [1.353, 9.397, 18.621], [6.49, 3.289, 24.513], [6.377, 9.632, 20.946], [2.99, 9.906, 23.051], [6.529, 0.29, 19.32], [2.997, 6.095, 24.57], [10.115, 4.478, 17.235], [8.244, 0.515, 22.763], [1.014, 1.227, 19.228], [6.466, 7.112, 20.542], [2.985, 7.067, 20.652], [2.992, 0.849, 24.573], [10.296, 1.865, 17.069], [1.24, 0.517, 22.764], [4.739, 3.245, 22.558], [6.492, 9.906, 23.05], [4.612, 6.82, 18.806], [6.494, 6.095, 24.569], [1.244, 4.007, 19.111], [8.248, 3.24, 22.561], [8.244, 5.768, 22.758], [9.966, 0.038, 18.591], [4.738, 2.917, 20.433], [4.74, 1.995, 24.143], [4.745, 7.241, 24.148], [9.993, 6.093, 24.574], [9.994, 4.655, 23.046], [8.148, 9.489, 18.999], [1.244, 7.24, 24.153], [4.837, 4.263, 18.953], [6.495, 8.537, 24.522], [3.11, 4.371, 20.923], [4.743, 8.494, 22.566], [6.49, 0.848, 24.571], [10.082, 5.516, 19.216], [9.977, 9.432, 14.0], [1.465, 10.268, 12.896], [8.799, 3.038, 17.292], [6.793, 8.934, 16.307], [4.731, 4.731, 15.367], [9.931, 2.082, 13.939], [1.56, 3.308, 15.18], [8.415, 9.375, 15.278], [8.144, 1.532, 18.582], [4.127, 7.832, 16.01], [9.586, 9.67, 16.757], [1.312, 7.652, 16.192], [1.536, 3.256, 16.95], [5.008, 0.521, 15.148], [7.754, 0.39, 14.656], [1.249, 6.626, 18.84], [7.768, 3.121, 15.864], [6.365, 6.196, 17.146], [2.699, 4.767, 17.227], [5.474, 7.853, 17.17]]}, "structure_after_r2SCAN": {"cell_angstrom": [10.5, 10.5, 30.0], "elements": "O O O Si O O Si O O Si Si Si O O Si Si O Si O Si O Si Si Si O O Si O Si O O O Si Si O O Si O O Si O O Si O O O O O O O O O O Si O Si Si O O Si O O O O O O O O Si O O O O O O O Hf Hf Hf Hf Hf Hf O Hf O Hf O O O O Hf O Hf O O O Hf O O Hf O O O O O O Hf Hf O O O O Hf Hf O O O O O O O O O O Hf O O O O O Hf Hf Hf Hf O Hf O Hf O O O O O Hf O O Ta O Rb Rb O Ta O O O Rb Ta Rb O O O O O Ta", "tags": "10010000100000111011110111110010001010000100001011110011000110000111010121122221211111121222112222112211111121212121211121222121221122221212122111111111111111111111", "positions_angstrom": [[8.089, 6.755, 18.474], [1.394, 6.51, 7.68], [8.62, 4.161, 5.423], [0.464, 6.483, 11.211], [8.257, 10.079, 8.963], [5.277, 7.773, 5.895], [3.845, 8.242, 6.463], [9.301, 0.424, 6.861], [5.014, 8.359, 10.39], [4.896, 7.31, 9.173], [1.675, 0.043, 9.049], [8.517, 4.153, 8.551], [9.757, 8.275, 7.594], [2.667, 0.768, 8.012], [8.423, 9.956, 10.622], [7.038, 2.258, 11.303], [5.679, 2.328, 12.216], [6.628, 7.547, 6.749], [4.296, 5.935, 9.826], [2.74, 0.192, 12.033], [4.031, 2.244, 10.147], [7.376, 7.663, 12.613], [4.367, 3.67, 6.466], [4.585, 8.267, 11.961], [9.982, 9.926, 11.135], [9.908, 5.401, 11.814], [8.377, 4.993, 11.463], [0.625, 7.748, 12.219], [2.022, 5.938, 6.298], [6.277, 7.185, 8.316], [7.821, 8.611, 11.321], [3.202, 4.806, 6.331], [3.911, 0.792, 7.001], [8.727, 9.536, 7.512], [6.532, 2.597, 9.784], [3.847, 7.892, 8.067], [0.162, 9.302, 12.512], [3.892, 2.138, 6.043], [4.679, 3.568, 8.055], [0.535, 7.675, 8.401], [0.061, 2.708, 6.592], [8.032, 3.436, 11.856], [7.195, 4.681, 6.093], [7.486, 8.92, 6.681], [1.434, 8.998, 8.645], [0.747, 5.16, 5.581], [8.075, 7.846, 14.013], [3.81, 9.864, 6.22], [10.474, 7.073, 9.791], [7.743, 0.811, 11.246], [5.834, 8.035, 12.9], [3.148, 1.704, 12.486], [7.202, 4.192, 7.631], [10.064, 4.243, 6.243], [7.393, 6.096, 12.094], [3.417, 5.673, 11.178], [5.148, 2.332, 8.984], [7.341, 6.294, 6.032], [0.371, 0.977, 8.847], [4.169, 2.676, 11.693], [2.339, 0.105, 10.488], [2.702, 7.331, 5.708], [9.688, 4.899, 7.694], [8.979, 2.593, 8.668], [5.714, 4.137, 5.615], [1.827, 5.648, 10.939], [3.874, 4.265, 11.864], [8.24, 4.997, 9.864], [9.943, 1.676, 7.716], [3.653, 6.943, 12.162], [5.21, 1.019, 7.997], [3.952, 9.687, 12.351], [9.731, 0.904, 24.031], [2.628, 1.85, 16.67], [9.682, 4.404, 20.314], [0.982, 3.298, 22.015], [2.734, 4.715, 22.496], [0.982, 2.052, 23.602], [7.987, 7.297, 23.606], [6.23, 5.727, 18.632], [6.234, 4.716, 22.495], [7.955, 3.012, 19.957], [4.76, 9.447, 18.105], [8.082, 8.18, 19.944], [2.83, 9.736, 20.226], [1.048, 8.286, 19.843], [4.587, 1.494, 18.398], [7.993, 8.546, 22.023], [2.706, 1.929, 20.014], [0.983, 5.825, 22.215], [9.734, 9.961, 22.509], [0.985, 8.547, 22.022], [0.856, 2.897, 19.969], [9.564, 1.814, 20.039], [9.738, 8.593, 23.985], [2.733, 8.595, 23.979], [7.983, 2.05, 23.601], [2.731, 3.348, 23.971], [6.31, 1.877, 20.16], [2.73, 5.562, 18.626], [9.732, 3.346, 23.976], [4.482, 0.577, 22.212], [9.831, 9.652, 20.248], [7.777, 4.243, 18.335], [6.265, 4.448, 20.38], [9.845, 7.145, 20.178], [4.405, 8.321, 19.922], [2.64, 0.636, 18.463], [4.485, 5.829, 22.208], [1.106, 9.593, 18.258], [6.231, 3.346, 23.966], [6.053, 9.743, 20.4], [2.731, 9.963, 22.505], [6.27, 0.39, 18.78], [2.738, 6.152, 24.024], [9.612, 4.96, 16.695], [7.985, 0.573, 22.216], [0.839, 1.545, 18.428], [6.185, 7.207, 20.034], [2.737, 7.14, 20.146], [2.733, 0.907, 24.027], [10.14, 2.438, 16.197], [0.981, 0.575, 22.218], [4.48, 3.303, 22.012], [6.232, 9.964, 22.504], [4.336, 6.974, 18.259], [6.235, 6.153, 24.023], [0.955, 4.161, 18.431], [7.989, 3.298, 22.014], [7.986, 5.826, 22.212], [9.739, 0.242, 18.442], [4.504, 3.024, 19.886], [4.481, 2.053, 23.596], [4.486, 7.299, 23.602], [9.734, 6.151, 24.028], [9.734, 4.713, 22.5], [7.898, 9.65, 18.613], [0.985, 7.298, 23.607], [4.577, 4.402, 18.442], [6.236, 8.595, 23.976], [2.754, 4.408, 20.338], [4.484, 8.551, 22.02], [6.23, 0.906, 24.025], [9.822, 5.668, 18.647], [9.869, 9.511, 13.84], [1.468, 10.215, 12.848], [8.543, 3.344, 16.693], [6.546, 9.251, 15.991], [4.561, 5.062, 14.805], [10.091, 2.059, 13.479], [1.639, 3.515, 14.59], [8.262, 9.603, 15.082], [7.967, 1.721, 17.961], [3.904, 7.913, 15.457], [9.379, 9.995, 16.525], [1.038, 7.518, 15.624], [1.482, 3.307, 16.344], [5.231, 1.379, 15.218], [7.713, 0.599, 14.32], [1.004, 6.781, 18.315], [7.35, 3.426, 15.394], [6.133, 6.408, 16.638], [2.515, 4.933, 16.685], [5.199, 8.028, 16.662]]}, "run_times": ["melt and quench of 2 cells with the learned potential PET-MAD, 64 runs (164 atoms): 2,657 to 6,683 s each on 4 vCPUs (AMD EPYC, Intel Xeon).", "r²SCAN relaxation, 128 runs (164 atoms): 102 to 1,099 s each on 16 vCPUs (AMD EPYC, Intel Xeon).", "HSE06 single point, 4 runs (164 atoms): 450 to 1,037 s each on 16 vCPUs (AMD EPYC, Intel Xeon)."]}